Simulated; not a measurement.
{"formula": "Cs2MnAuBr6", "space_group": "I4/mmm", "property": "orbital make-up of the electronic states", "method": {"name": "r²SCAN+U+rVV10 (U = 1.7 eV on Mn), with Löwdin's projections of the states", "program": "our DFT code", "known_error": "In our tests on eleven compounds of Cr to Ni, VASP's U, which acts on other orbitals than our DFT code's, gave the d states 1 to 9 points more of the valence edge, in one made the lowest empty state another band's, and moved the d states' centre up by up to 0.4 eV and the anion's p down by up to 0.6 in the five where those were compared, while another choice of orbitals often changes a share by 10 to 60% of itself."}, "notes": ["Our DFT code projects the states on free atoms' orbitals, made orthogonal by Löwdin's method, and our own script averages over energy, so counts and shares are approximate.", "A shell's centre is the mean energy of the middle 80% of its filled states, over all its element's atoms, and its marks are the means around their 10% and 90% points. Its count includes its share of the bonds, so a formally empty shell has one too.", "Energies are from the valence-band top, and states are counted down to −12 eV, or −17 for Cs 5p and Br 4p. A shell may have gaps between its marks, so its centre is a mean and needn't be a level. Weight in a distant band can pull a mark far out, and the centre too.", "The U lowers the filled states of the shell that it acts on and raises the empty ones, so these figures depend on its size.", "The shares of the highest filled and the lowest empty state are means over any states that are degenerate with them. Those within 0.3 eV can differ, since a flatter band nearby can outweigh that state.", "The rest of the states lies in shells that aren't named, such as most elements' outer s, or in no orbital, as between the atoms. Most metals' empty p shells aren't projected on, so their neighbours' counts and shares take in part of that weight.", "The empty d shell of Cs isn't projected on, so the other atoms' shares take in part of that weight.", "These states are calculated without spin–orbit coupling, which would split Au 5d, Br 4p and Cs 5p.", "The remaining notes are on the crystal's structure and ground state.", "In our tests on five chlorides and bromides, the gap in r²SCAN with a U was up to 1.5 eV too narrow.", "r²SCAN+U+rVV10 can choose the wrong magnetic order, or give one to a crystal that really has none."], "caution": "The crystal's structure or ground state is in some doubt; see the notes after the results.", "values": {"filled_shells": {"Cs 5p": {"electrons_per_atom": 6.0, "centre_eV": -7.33, "lower_mark_eV": -7.4, "upper_mark_eV": -7.3}, "Mn 3d": {"electrons_per_atom": 5.2, "centre_eV": -3.87, "lower_mark_eV": -4.7, "upper_mark_eV": -1.8}, "Au 5d": {"electrons_per_atom": 9.5, "centre_eV": -3.2, "lower_mark_eV": -4.9, "upper_mark_eV": -1.2}, "Br 4p": {"electrons_per_atom": 5.6, "centre_eV": -2.23, "lower_mark_eV": -4.6, "upper_mark_eV": -1.0}}, "shares_within_0.3_eV_of_the_valence_band_top_percent": {"Br 4p": 59, "Au 5d": 28, "Mn 3d": 8, "the rest": 6}, "shares_within_0.3_eV_of_the_conduction_band_bottom_percent": {"Br 4p": 59, "Au 5d": 30, "Mn 3d": 5, "the rest": 6}, "shares_of_the_highest_filled_state_percent": {"Br 4p": 59, "Mn 3d": 17, "Au 5d": 12, "the rest": 12}, "shares_of_the_lowest_empty_state_percent": {"Br 4p": 58, "Au 5d": 36, "the rest": 5}, "other_spins_edge_below_the_valence_band_top_eV": 0.02, "other_spins_edge_above_the_conduction_band_bottom_eV": 1.49, "top_and_bottom_have_opposite_spins": false}, "structure": {"cell": {"a": 7.519, "c": 11.29}, "sites": [["Cs", "4d", 0, 0.5, 0.25], ["Mn", "2a", 0, 0, 0], ["Au", "2b", 0, 0, 0.5], ["Br", "4e", 0, 0, 0.2219], ["Br", "8h", 0.2563, 0.2563, 0]], "relaxed_in": "r²SCAN+U+rVV10 (U = 1.7 eV on Mn)", "starting_structure": "a calculated one from the Alexandria database"}, "ground_state": {"method": "r²SCAN+U+rVV10", "program": "our DFT code", "energy_above_hull_meV_per_atom": 63, "magnetic_order": "ferrimagnetic"}, "notes_on_the_results": {"notes": ["The highest energy at which Cs 5p holds most of the states is −7.21 eV, and the next band begins 1.25 eV above that.", "The remaining notes are on the crystal's structure and ground state.", "The crystal's relaxation moved far from the starting structure."]}, "run_times": {"this_property": ["Our DFT code, r²SCAN+U+rVV10 single point with density of states (40 atoms, 48 k-points, 192-point k-mesh for the density of states, spin-polarised): 5.5 min on 16 vCPUs (AMD EPYC)."]}}